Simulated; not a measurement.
{"formula": "NaSbS2", "space_group": "C2/c", "property": "relaxed structure and ground state", "method": {"name": "vdW-DF3-opt2", "program": "VASP 6.6.1", "in_general": "The crystal is relaxed with density functional theory in VASP, a plane-wave PAW code, using vdW-DF3-opt2, a nonlocal van der Waals functional, with spin. DFT starts from a learned potential's guess (PET-MAD or PET-OMat) where that lies near the starting structure, and from the starting structure too where the guess goes far. A few collinear magnetic orders are tried wherever a moment survives, and the relaxation keeps the starting symmetry unless such an order lowers it. All this is at 0 K, for perfectly ordered crystals, without zero-point energy, spin–orbit coupling or a Hubbard U. VASP gives the energies, forces and stresses, and our own optimiser moves the atoms and the cell, with the stress corrected for the finite cutoff.", "caveats": ["It was published in P-1, but has C2/c within 0.1 Å."]}, "values": {"volume_Å3_per_atom": 23.51, "density_g_per_cm3": 3.69, "formation_energy_eV_per_atom": -0.74, "band_gap_eV": 0.6, "least_direct_gap_eV": 0.73, "magnetic_order": "none"}, "structure": {"cell": {"a": 8.123, "b": 8.161, "c": 6.859, "beta": 124.19}, "sites": [["Na", "4e", 0, 0.1328, 0.25], ["Sb", "4e", 0, 0.6046, 0.25], ["S", "8f", 0.2266, 0.4045, 0.2401]], "relaxed_in": "vdW-DF3-opt2", "starting_structure": "a measured one from the Crystallography Open Database", "before_relaxation": {"space_group": "P-1", "cell": {"a": 5.825, "b": 5.828, "c": 6.833, "alpha": 113.46, "beta": 113.48, "gamma": 90.07}, "sites": [["Na", "2i", 0.1338, 0.3684, 0.2495], ["Sb", "2i", 0.3972, 0.1027, 0.75], ["S", "2i", 0.1907, 0.8681, 0.2594], ["S", "2i", 0.3681, 0.6909, 0.7601]]}}, "measured": ["Measured at an unlisted temperature, in space group P-1: a = 5.825 Å, b = 5.828 Å, c = 6.833 Å, α = 113.46°, β = 113.48° and γ = 90.07° (Zhurnal Strukturnoi Khimii 20, 148, 1979; COD 1530128). The relaxed volume is 1.9% smaller. The relaxed crystal is more symmetric than the measured one: its cell's shape differs by strains of up to 1.3%, and its atoms are displaced by up to 0.08 Å."], "notes_on_the_results": {"notes": ["Relaxed NaSbS₂: space group C2/c, 8 atoms in the primitive cell, 23.51 Å³ per atom, 3.69 g/cm³", "The crystal began in space group P-1 with 8 atoms in the primitive cell, and ended within 0.03 Å of this higher symmetry.", "Neighbours: Na has 6 S (2 at 2.87, 2 at 2.91 and 2 at 2.92 Å) [NaS₆ octahedron, angles 81 to 99°]. Sb has 6 S (2 at 2.49, 2 at 2.78 and 2 at 3.28 Å). S has 3 Sb (1 at 2.49, 1 at 2.78 and 1 at 3.28 Å) and 3 Na (1 at 2.87, 1 at 2.91 and 1 at 2.92 Å). The shortest Sb–Sb distance is 3.83 Å and Na–Sb 3.85 Å.", "Formation energy: −0.740 eV per atom, from bcc Na (space group Im-3m), rhombohedral Sb (space group R-3m) and orthorhombic S₈ (space group Fddd).", "Magnetism: no moments survive from a start with parallel spins.", "Band gap (vdW-DF3-opt2): 0.60 eV, indirect, from the zone-boundary point k = (0, 1, 0) to a point near k = (0.95, 0, −0.55). The least direct gap is 0.73 eV, at the zone-boundary point k = (0, 1, 0). Here k is in the reciprocal axes of the conventional cell."]}, "run_times": {"this_calculation": ["VASP, vdW-DF3-opt2 single point (8 atoms, 3×3×3 k-mesh, spin-polarised, light settings): 44 s on 16 vCPUs (AMD EPYC).", "The learned potential PET-OMat, finite-difference Hessian to precondition DFT's relaxation, 2 runs (8 atoms): 10 to 13 s each on 4 vCPUs (AMD EPYC).", "VASP, vdW-DF3-opt2 relaxation, 2 runs (8 atoms): 3.0 min (3×3×3 k-mesh, 7 steps) and 13 min (150 k-points, 8 steps) on 16 vCPUs (AMD EPYC).", "VASP, vdW-DF3-opt2 single point with band energies (8 atoms, 150 k-points, bands at 546 k-points): 5.5 min on 16 vCPUs (AMD EPYC).", "Together these used 6.0 vCPU-hours."]}}